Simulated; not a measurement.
{"formula": "PbO2", "space_group": "C2/m", "property": "orbital make-up of the electronic states", "method": {"name": "r²SCAN, with Löwdin's projections of the states", "program": "our DFT code", "known_error": "In our tests on 61 crystals, our DFT code and VASP agreed within 0.05 eV on a centre and 1 point on a share nine times in ten, but another choice of orbitals often changes a share by 10 to 60% of itself, and typically moves a centre by 0.1 eV, or by 0.3 for an early metal's d and 0.7 for a metal's p."}, "notes": ["Our DFT code projects the states on free atoms' orbitals, made orthogonal by Löwdin's method, and our own script averages over energy, so counts and shares are approximate.", "A shell's centre is the mean energy of the middle 80% of its filled states, over all its element's atoms, and its marks are the means around their 10% and 90% points. Its count includes its share of the bonds, so a formally empty shell has one too.", "What a shell has below the lowest energy that is counted, as in the 2s bands of N, O and F, is left out, so its count can be short.", "Energies are from the valence-band top, and states are counted down to −12 eV, or −17 for Pb 6s. A shell may have gaps between its marks, so its centre is a mean and needn't be a level. Weight in a distant band can pull a mark far out, and the centre too.", "The shares of the highest filled and the lowest empty state are means over any states that are degenerate with them. Those within 0.3 eV can differ, since a flatter band nearby can outweigh that state.", "The rest of the states lies in shells that aren't named, such as most elements' outer s, or in no orbital, as between the atoms.", "These states are calculated without spin–orbit coupling, which would split Pb 6p."], "caution": "The crystal's structure or ground state is in some doubt; see the notes after the results.", "structure": {"cell": {"a": 15.581, "b": 3.396, "c": 5.018, "beta": 95.19}, "sites": [["Pb", "2a", 0, 0, 0], ["Pb", "4i", 0.3413, 0, 0.4544], ["O", "4i", 0.0903, 0, 0.351], ["O", "4i", 0.2335, 0, 0.7183], ["O", "4i", 0.4302, 0, 0.149]], "relaxed_in": "r²SCAN", "starting_structure": "a calculated one from the Open Quantum Materials Database"}, "values": {"filled_shells": {"Pb 6s": {"electrons_per_atom": 1.0, "centre_eV": -6.76, "lower_mark_eV": -8.1, "upper_mark_eV": -4.9}, "Pb 6p": {"electrons_per_atom": 0.9, "centre_eV": -3.02, "lower_mark_eV": -4.2, "upper_mark_eV": -1.6}, "O 2p": {"electrons_per_atom": 4.9, "centre_eV": -1.78, "lower_mark_eV": -5.0, "upper_mark_eV": -0.4}}, "shares_within_0.3_eV_of_the_valence_band_top_percent": {"O 2p": 97, "the rest": 3}, "shares_within_0.3_eV_of_the_conduction_band_bottom_percent": {"O 2p": 55, "Pb 6s": 33, "Pb 6p": 2, "the rest": 11}, "shares_of_the_highest_filled_state_percent": {"O 2p": 98, "the rest": 2}, "shares_of_the_lowest_empty_state_percent": {"O 2p": 60, "Pb 6s": 30, "the rest": 10}}, "ground_state": {"method": "r²SCAN", "program": "our DFT code", "energy_above_hull_meV_per_atom": 45, "magnetic_order": "none"}, "notes_on_the_results": {"notes": ["The remaining notes are on the crystal's structure and ground state.", "The crystal's relaxation moved far from the starting structure.", "The crystal lies 45 meV per atom above another structure of this formula, a measured one (COD 9014175) in space group P4_2/mnm.", "In r²SCAN, a gap as narrow as this crystal's is often half the real one, or less."]}, "run_times": {"this_property": ["Our DFT code, r²SCAN single point with density of states (9 atoms, 847 k-points, 3,179-point k-mesh for the density of states): 41 s on 16 vCPUs (AMD EPYC)."]}}